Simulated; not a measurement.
{"series": "Co(CO)(NO)* → Co(CO)* + NO*, on the clean faces of conductors", "what_changes": "the face", "about": "These values are gathered from the members' own records, and the series may have further members that aren't given here. A pair of members is compared in the methods that have both. The methods disagree on it if two put it in opposite orders, each by more than any stated margin, and it's otherwise too close to tell if one is within that margin. Signs are counted likewise. A percentage is null where the mean size is within the margin. Agreement between methods doesn't show that they're right.", "quantities": [{"quantity": "the reaction's energy, in eV", "methods_and_checks": ["Plane-wave PAW DFT. rev-vdW-DF2 made the structures and vibrations, from starts that learned potentials proposed, and r²SCAN+rVV10, optB88-vdW and RPBE are single points on those structures. optB88-vdW is close kin to rev-vdW-DF2, so their agreement shows little, and RPBE has no dispersion, so it binds large fragments too weakly. A star marks what is adsorbed. Each fragment is alone in its cell on a clean face, where a film that grows is crowded and rough. Energies are electronic, with no zero-point energy unless they say so. Against 9 binding energies of H, O and small molecules on Ru, Rh and Ir, derived from measurements, the mean absolute error was 0.33 eV (29% of the mean size) in rev-vdW-DF2, 0.49 (43%) in r²SCAN+rVV10, 0.33 (29%) in optB88-vdW and 0.29 (25%) in RPBE. In rev-vdW-DF2, all of them were too strong. RPBE's error is mostly that of NH₃ and two alkanes, which it binds too weakly or not at all. In rev-vdW-DF2, 7 differences between them of over 0.2 eV (0.61 on average) were 25% off, and 100% had the right sign. So rev-vdW-DF2 missed our pass mark (0.2 eV and 25%, with differences under 50% off and 85% right in sign). Trends between faces are barely tested. No measured case had a halogen, a precursor or a large ligand, or was on Mo or a compound. In all 26 whole reactions that were checked against tabulated enthalpies (of metal halides, carbonyls and RuO₄), all four methods put the way from the gaseous precursor to the film too far uphill, by a mean 1.6 to 1.9 eV a molecule (47% to 57% of the mean size). Their spread doesn't show this error, and how it's shared among the steps is unknown."], "members": [{"member": "Co(0001)", "note": "Co(CO)(NO)* has a ligand that touches its Co only by another atom than the usual C, which is 2.45 Å away. Co(CO)(NO)* has a ligand that touches its Co only by another atom than the usual N, which is 2.55 Å away. Co(CO)* has a ligand that touches its Co only by another atom than the usual C, which is 2.40 Å away.", "rev-vdW-DF2": 0.23, "r²SCAN+rVV10": 0.21, "optB88-vdW": 0.22, "RPBE": -0.01}, {"member": "CoAl(110)", "note": "Co(CO)(NO)* has a ligand that touches its Co only by another atom than the usual C, which is 2.50 Å away. Co(CO)(NO)* has a moment, but r²SCAN+rVV10 would make the whole slab a magnet. So that method ran without spin, and its energy includes rev-vdW-DF2's change with spin, of -0.01 eV. Co(CO)* has a moment, but r²SCAN+rVV10 would make the whole slab a magnet. So that method ran without spin, and its energy includes rev-vdW-DF2's change with spin, of -0.35 eV.", "rev-vdW-DF2": 0.44, "optB88-vdW": 0.4, "RPBE": 0.25}, {"member": "CoSi(100)", "note": "Co(CO)* has a moment, but r²SCAN+rVV10 would make the whole slab a magnet. So that method ran without spin, and its energy includes rev-vdW-DF2's change with spin, of -0.05 eV.", "rev-vdW-DF2": 0.58, "r²SCAN+rVV10": 0.64, "optB88-vdW": 0.62, "RPBE": 0.47}, {"member": "CoSi₂(110)", "rev-vdW-DF2": -0.97, "r²SCAN+rVV10": -1.0, "optB88-vdW": -0.82, "RPBE": -1.31}, {"member": "CoSi₂(111)", "rev-vdW-DF2": -0.1, "r²SCAN+rVV10": -0.1, "optB88-vdW": -0.09, "RPBE": -0.22}]}, {"quantity": "the barrier, as the rise from the reactants to the highest of them, the top and the products, in eV", "methods_and_checks": ["Plane-wave PAW DFT. rev-vdW-DF2 made the structures and vibrations, from starts that learned potentials proposed, and r²SCAN+rVV10, optB88-vdW and RPBE are single points on those structures. optB88-vdW is close kin to rev-vdW-DF2, so their agreement shows little, and RPBE has no dispersion, so it binds large fragments too weakly. A star marks what is adsorbed. Each fragment is alone in its cell on a clean face, where a film that grows is crowded and rough. Energies are electronic, with no zero-point energy unless they say so. Against 15 barriers of small molecules on Ru, Rh, Ir and NiAl, derived from measurements (three are those of functionals that match molecular beams, one of them RPBE), the mean absolute error was 0.41 eV (46% of the mean size) in rev-vdW-DF2, 0.50 (55%) in r²SCAN+rVV10, 0.35 (39%) in optB88-vdW and 0.16 (18%) in RPBE. On average rev-vdW-DF2 put the 7 from the gas 0.56 eV (77%) too low, the 5 splittings on the surface 0.29 eV (31%) too low and the 3 recombinations 0.28 eV (22%) too high. In rev-vdW-DF2, 29 differences between them of over 0.2 eV (0.87 on average) were 58% off, and 86% had the right sign. So rev-vdW-DF2 missed our pass mark (0.2 eV and 25%, with differences under 50% off and 85% right in sign). RPBE met it. Trends between faces are barely tested. No measured case had a halogen, a precursor or a large ligand, or was on Mo or a silicide. In all 26 whole reactions that were checked against tabulated enthalpies (of metal halides, carbonyls and RuO₄), all four methods put the way from the gaseous precursor to the film too far uphill, by a mean 1.6 to 1.9 eV a molecule (47% to 57% of the mean size). Their spread doesn't show this error, and how it's shared among the steps is unknown."], "members": [{"member": "Co(0001)", "note": "Co(CO)(NO)* has a ligand that touches its Co only by another atom than the usual C, which is 2.45 Å away. Co(CO)(NO)* has a ligand that touches its Co only by another atom than the usual N, which is 2.55 Å away. Co(CO)* has a ligand that touches its Co only by another atom than the usual C, which is 2.40 Å away.", "rev-vdW-DF2": 0.4, "r²SCAN+rVV10": 0.36, "optB88-vdW": 0.4, "RPBE": 0.21}, {"member": "CoAl(110)", "note": "Co(CO)(NO)* has a ligand that touches its Co only by another atom than the usual C, which is 2.50 Å away. Co(CO)(NO)* has a moment, but r²SCAN+rVV10 would make the whole slab a magnet. So that method ran without spin, and its energy includes rev-vdW-DF2's change with spin, of -0.01 eV. Co(CO)* has a moment, but r²SCAN+rVV10 would make the whole slab a magnet. So that method ran without spin, and its energy includes rev-vdW-DF2's change with spin, of -0.35 eV. On a rigid slab the saddle has no imaginary mode, so its lowest one is left out of the rates. The top has a moment, but r²SCAN+rVV10 would make the whole slab a magnet. So that method ran without spin, and its energy includes rev-vdW-DF2's change with spin, of -0.56 eV. ", "rev-vdW-DF2": 0.56, "optB88-vdW": 0.52, "RPBE": 0.49}, {"member": "CoSi(100)", "note": "Co(CO)* has a moment, but r²SCAN+rVV10 would make the whole slab a magnet. So that method ran without spin, and its energy includes rev-vdW-DF2's change with spin, of -0.05 eV. ", "rev-vdW-DF2": 0.75, "r²SCAN+rVV10": 0.8, "optB88-vdW": 0.75, "RPBE": 0.76}, {"member": "CoSi₂(110)", "rev-vdW-DF2": 0.11, "r²SCAN+rVV10": 0.18, "optB88-vdW": 0.12, "RPBE": 0.08}, {"member": "CoSi₂(111)", "note": "On a rigid slab the saddle has no imaginary mode, so its lowest one is left out of the rates.", "rev-vdW-DF2": 0.5, "r²SCAN+rVV10": 0.5, "optB88-vdW": 0.58, "RPBE": 0.25}]}]}